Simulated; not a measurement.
{"formula": "PN2H", "space_group": "P2/c", "property": "large polarons", "method": {"name": "r²SCAN, by Fröhlich's model and Feynman's solution of it, from the band masses, the Born charges and the vibrations at Γ", "program": "dft", "known_error": "In our tests on six simple semiconductors and halides, the electrons' coupling lay within 20% of the value that follows from measurements in five (listed by Devreese, arXiv:cond-mat/0004497) and was half of it in CuCl (whose measured phonon we took from memory), and holes, edges of d or f bands and compounds of Pb, Bi or Po weren't tested."}, "notes": ["Masses are in electron masses, at the polar phonons' energy from each band edge, and α is the Fröhlich coupling. The model leaves out short-range forces, which can trap a carrier whatever its α.", "Here k is in the reciprocal vectors of the cell that is given.", "The remaining notes are on the crystal's structure and ground state.", "A real form can lie above another if it is made at high pressure or temperature. DFT can also misrank two forms, as r²SCAN puts rutile above anatase, and hcp Co above bcc.", "The gap in r²SCAN is typically 20 to 30% too narrow, by our tests."], "structure": {"cell": {"a": 7.924, "b": 4.845, "c": 8.207, "beta": 108.64}, "sites": [["P", "4g", 0.182, 0.1884, 0.3824], ["P", "4g", 0.3177, 0.2934, 0.7679], ["N", "2e", 0, 0.2797, 0.25], ["N", "2f", 0.5, 0.8022, 0.25], ["N", "4g", 0.1654, 0.2832, 0.5726], ["N", "4g", 0.245, 0.1246, 0.8976], ["N", "4g", 0.3382, 0.3805, 0.3401], ["H", "4g", 0.0374, 0.3053, 0.5716], ["H", "4g", 0.46, 0.2909, 0.3677]], "relaxed_in": "r²SCAN", "starting_structure": "a calculated one from the Materials Project"}, "values": {"electron_frohlich_coupling": 2.74, "electron_polaron_binding_meV": 232, "electron_polaron_mass_m_e": 2.6, "hole_frohlich_coupling": null, "hole_polaron_binding_meV": null, "hole_polaron_mass_m_e": null, "mean_longitudinal_polar_phonon_meV": 84}, "ground_state": {"method": "r²SCAN", "program": "dft", "energy_above_hull_meV_per_atom": 9, "magnetic_order": "none"}, "notes_on_the_results": {"notes": ["ε∞ is 3.65 and ε₀ is 8.77, and 1/ε∞ − 1/ε₀, as a mean over directions, is 0.158. The longitudinal polar modes that screen most lie between 25 and 177 meV. One mean stands for them only roughly.", "Electrons, at the zone-boundary point k = (0.5, 0, 0): the conductivity mass is 1.3, and α uses ⟨√m⟩² = 1.5. Summed over the polar modes, α is 2.74, and with a mean phonon of 82 meV the length √(ħ/2mω) is 5.6 Å. That is only a few atomic spacings, so the model's values are rough, and the carrier may well trap itself and hop. The polaron is bound by 232 meV, and its mass is 2.6. With the band's anisotropy, the coupling is taken to add to the polaron's mass as α = 3.34 would in a round band. By direction and band, the masses run from about 0.72 to 5.6 or more, so one mass stands for them only roughly. Another valley at the zone-boundary point k = (0, 0.5, 0), 0.14 eV further from the gap, is left out.", "Holes, at the zone-boundary point k = (0.5, 0, 0): the conductivity mass is 3.4, and α uses ⟨√m⟩² = 5.9. Summed over the polar modes, α is 4.79, and with a mean phonon of 89 meV the length √(ħ/2mω) is 2.7 Å. The polaron is bound by 456 meV, and its mass is 160. With the band's anisotropy, the coupling is taken to add to the polaron's mass as α = 8.57 would in a round band. By direction and band, the masses run from about 1.2 to 27 or more, so one mass stands for them only roughly. The polaron's binding and mass are unsure, and α is rough, since the length is too short for a model that treats the crystal as a continuum. None of these numbers for the holes counts as a value, since in r²SCAN another valley at the zone-boundary point k = (0.5, 0.5, 0), or a flat stretch of the band, lies within 0.05 eV of their edge, and the model leaves that out.", "The remaining notes are on the crystal's structure and ground state.", "The crystal lies 9 meV per atom above another structure of this formula, one from the Materials Project in space group P2_12_12_1."]}, "run_times": {"this_property": ["r²SCAN DFPT Γ-point phonons, permittivity and Born charges with their ground state (32 atoms, 32 k-points, further k-points of its own for the field's response): 70 s on 16 vCPUs (Intel Xeon).", "r²SCAN single point with band energies, 6 runs (32 atoms, 32 k-points): from 6 s (bands at 14 k-points) to 25 s (bands at 105 k-points) on 16 vCPUs (Intel Xeon), summing to 65 s.", "r²SCAN single point with band energies (32 atoms, 32 k-points, bands at 5 k-points): 14 s on 4 vCPUs (Intel Xeon).", "Together these used 37 vCPU-minutes."]}}